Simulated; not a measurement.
{"formula": "Cs2KV3F12", "space_group": "P-1", "property": "band gap and magnetic moments under pressure", "method": {"name": "r²SCAN+U (U = 1 eV on V), from cells of slightly less and more volume with the shape and atoms relaxed, at 0 K", "program": "dft", "known_error": "In our tests of r²SCAN on nine mostly stiff crystals without moments, the gap's dE/d ln V was on average 1.0 eV from the measured one and its dE/dP 7 meV per GPa, though a soft crystal's error per GPa can be many times that, and those tests say nothing of a magnet's slopes."}, "notes": ["The remaining notes are on the crystal's structure and ground state.", "In our tests on five chlorides and bromides, the gap in r²SCAN with a U was up to 1.5 eV too narrow. We have tested no fluoride, whose gap may be several eV too narrow.", "r²SCAN+U can choose the wrong magnetic order, or give one to a crystal that really has none.", "With a U, an order of the d orbitals can distort a crystal far more than it really does."], "caution": "The crystal's structure or ground state is in some doubt; see the notes after the results.", "values": {"gap_slope_with_pressure_meV_per_GPa": -40.8, "gap_slope_with_log_volume_eV": 1.21, "least_direct_gap_slope_with_log_volume_eV": 1.2, "log_moment_slope_with_log_volume": 0.01, "hydrostatic_bulk_modulus_GPa": 29.7}, "structure": {"cell": {"a": 7.386, "b": 7.485, "c": 7.496, "alpha": 60.13, "beta": 62.26, "gamma": 62.14}, "sites": [["Cs", "2i", 0.1517, 0.6259, 0.633], ["K", "1a", 0, 0, 0], ["V", "1d", 0.5, 0, 0], ["V", "1e", 0.5, 0.5, 0], ["V", "1f", 0.5, 0, 0.5], ["F", "2i", 0.2019, 0.0494, 0.5872], ["F", "2i", 0.2026, 0.5861, 0.0466], ["F", "2i", 0.205, 0.1273, 0.1081], ["F", "2i", 0.4433, 0.7303, 0.1018], ["F", "2i", 0.4528, 0.1013, 0.7163], ["F", "2i", 0.4623, 0.3101, 0.2999]], "relaxed_in": "r²SCAN+U (U = 1 eV on V)", "starting_structure": "a calculated one from the Alexandria database"}, "ground_state": {"method": "r²SCAN+U", "program": "dft", "energy_above_hull_meV_per_atom": 0, "band_gap_eV": 1.72, "magnetic_order": "ferromagnetic", "kind_of_order_is_decided_in_this_method": false}, "notes_on_the_results": {"notes": ["With 2% less and more volume (steps of 0.02 in ln V), and the shape and atoms relaxed, in the same magnetic order, the pressure changes by +0.63 and −0.56 GPa, which is a bulk modulus of 29.7 GPa. Each 1% of volume changes a by 0.52%, b by 0.21% and c by 0.24%, and the angles too.", "The r²SCAN+U gap changes by −23 meV when squeezed and by +25 meV when stretched, so dE/d ln V is 1.21 eV and dE/dP is −40.8 meV per GPa.", "The gap stays direct, so the least direct gap has nearly the same slope.", "The integral of the spin density's size, which is 0.35 μB per atom, changes by −0.02% when squeezed and by +0.02% when stretched, so d ln m/d ln V is 0.01. The net moment doesn't change.", "The remaining notes are on the crystal's structure and ground state.", "The crystal's relaxation began in space group R-3m with 18 atoms in the primitive cell, and didn't keep that symmetry.", "The magnetic order is undecided, since an order that lay near or below parallel spins in rougher runs has no final run on this structure."]}, "run_times": {"this_property": ["r²SCAN+U relaxation in a fixed cell, 9 runs (72 atoms, 40 k-points, spin-polarised): from 4.3 min (2 steps) to 21 min (7 steps) on 16 vCPUs (Intel Xeon), summing to 1.8 h.", "r²SCAN+U single point, 3 runs (18 atoms, 5×5×5 k-mesh, spin-polarised): 30 to 52 s each on 16 vCPUs (Intel Xeon), summing to 2.0 min.", "r²SCAN+U single point with band energies, 3 runs (18 atoms, 5×5×5 k-mesh, bands at 39 k-points, spin-polarised): 40 to 67 s each on 16 vCPUs, summing to 2.6 min.", "Together these used 29 vCPU-hours."]}}